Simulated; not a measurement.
{"formula": "Nb5Mo4Mn", "space_group": "P4/mmm", "property": "magnetocrystalline anisotropy and orbital moments", "method": {"name": "r²SCAN with spin–orbit coupling, in the projected form, by second variation, summed by tetrahedra", "program": "dft", "known_error": "On 20 ferromagnetic metals in our tests, given their measured structures and orders, it had the measured easy direction for 16 and the anisotropy constant within a factor of two for 10, but another order can reverse its sign. r²SCAN has no unique form for spins that can tilt. On 60 random magnets with small cells, in the DFT code but with smearing, older PAW data and coarser k-meshes, the spin–orbit part in its multicollinear form, which we trust less, differed from the projected form's by a median of 21%, and had the other sign for 6. In the projected form, second variation came within 10% of self-consistent runs for 56 of the 58 of those that had both."}, "notes": ["The anisotropy is for 0 K, and includes the dipolar energy. We haven't tested the orbital moments against measurements.", "An element's sites are numbered as they come in the structure.", "The remaining notes are on the crystal's structure and ground state.", "r²SCAN can give a metal moments that are too large, or that the real one lacks, and can choose the wrong order."], "values": {"anisotropy_constant_MJ_per_m3": -0.061, "anisotropy_energy_meV_per_magnetic_atom": -0.063, "easy_plane_at_right_angles_to": "c", "direction_is_clear_of_the_k_point_error": false, "orbital_moments_μB": {"spins along c": {"Nb3": -0.018, "Mn": 0.009}, "spins along a": {"Nb3": -0.02, "Mn": 0.011}}}, "structure": {"cell": {"a": 3.212, "c": 15.95}, "sites": [["Nb", "1a", 0, 0, 0], ["Nb", "2g", 0, 0, 0.202], ["Nb", "2g", 0, 0, 0.4016], ["Mo", "2h", 0.5, 0.5, 0.1008], ["Mo", "2h", 0.5, 0.5, 0.3036], ["Mn", "1d", 0.5, 0.5, 0.5]], "relaxed_in": "r²SCAN", "starting_structure": "a calculated one from the Alexandria database"}, "ground_state": {"method": "r²SCAN", "program": "dft", "energy_above_hull_meV_per_atom": 32, "magnetic_order": "antiferromagnetic"}, "notes_on_the_results": {"notes": ["In the calculated order, spins are parallel out to 14.37 Å, and opposed in all of the Mn–Mn pairs at 15.95 Å and in none at 16.06 Å. The real crystal's pattern can be another.", "Spin–orbit coupling is added to the collinear state by second variation. In r²SCAN the spin moments within atomic spheres are Nb3 ±0.54, Mo1 ±0.03, Mo2 ±0.07, Mn ±2.76 μB. The magnetic atoms are taken to be those of Mn.", "The spins come out lying in the plane at right angles to c. Along c they cost 0.063 meV per magnetic atom more, so K = −0.061 MJ/m³, to within about 0.049 from the k-points and how they are summed. K is too near its error, so which direction is easier isn't settled.", "In meV per magnetic atom, the energy along a less that along c is made of −0.126 from spin–orbit coupling in second variation with smearing, +0.101 from removing the smearing and −0.037 from the dipolar fields between the atoms (without a sample's shape). Half the change in each element's spin–orbit energy is Nb +0.070, Mo −0.111, Mn −0.090. That splits what two elements cause together equally between them, and would add up to the first part if second order were exact. The shares leave out what removing the smearing adds, so they are at best a rough guide to which element causes the anisotropy.", "Orbital moments are means over a site's atoms, projected on orthogonalised (Löwdin) atomic orbitals, in second variation, and positive where parallel to the atom's spin.", "The dipolar part is summed over the spin density of the run without spin–orbit coupling. It leaves out each atom's field on itself, taking an atom to be all the points that lie nearest to it. With touching spheres as the atoms, it would be −0.035 meV per magnetic atom, in place of −0.037.", "In its projected form, r²SCAN sees the spin density only along the direction that is being tested, so a tilt of the spins away from that direction has no exchange field.", "The finest k-mesh has 1,296 points. The directions' energies are summed on it by tetrahedra, which have no smearing but converge more slowly with the k-mesh. The density, the spin and orbital moments and the elements' shares have a Gaussian smearing of 0.1 eV. The PAW data and the cutoff, of 528 eV, are the defaults of the DFT code."]}, "run_times": {"this_property": ["r²SCAN single point (20 atoms, 162 k-points, spin-polarised): 1.7 min on 8 vCPUs (Intel Xeon).", "NumPy and SciPy, dipolar sum over the spin density: 19 s on 8 vCPUs (Intel Xeon).", "r²SCAN single point with force-theorem magnetic anisotropy, continued from the converged state, 2 runs (20 atoms, 162 k-points, spin-polarised): 4.4 min and 14 min (1,296-point k-mesh for the non-self-consistent bands) on 8 vCPUs (Intel Xeon).", "Together these used 2.8 vCPU-hours."]}}